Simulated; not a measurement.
{"formula": "La6MgSi2", "space_group": "Immm", "property": "a calculation that gave no result", "of": {"calculation": "the spins' linear response", "settings": {"transition": "Curie", "functional": "r2SCAN"}}, "method": {"name": "the spins' linear response, for the crystal as relaxed in r²SCAN", "program": "dft"}, "caution": "The crystal's structure or ground state is in some doubt; see the notes after the results.", "structure": {"cell": {"a": 10.29, "b": 10.495, "c": 10.701}, "sites": [["La", "8l", 0, 0.2029, 0.2555], ["La", "8m", 0.3058, 0, 0.3313], ["La", "8n", 0.2758, 0.1736, 0], ["Mg", "2a", 0, 0, 0], ["Mg", "2c", 0.5, 0.5, 0], ["Si", "4g", 0, 0.3325, 0], ["Si", "4j", 0.5, 0, 0.1122]], "relaxed_in": "r²SCAN", "starting_structure": "a calculated one from the Alexandria database"}, "ground_state": {"method": "r²SCAN", "program": "dft", "energy_above_hull_meV_per_atom": 27, "magnetic_order": "ferromagnetic"}, "notes_on_the_results": {"notes": ["The calculation in r²SCAN gave no ordering temperature. The response couldn't be completed, as happens where a moment dies on the finer mesh or the state is unstable, so there are no values.", "The remaining notes are on the crystal's structure and ground state.", "DFT often gives a metal weak moments that the real one lacks, so this one's may not be real."]}, "run_times": {"this_calculation": ["r²SCAN single point (18 atoms, 3×3×3 k-mesh, spin-polarised, light settings): 43 s on 4 vCPUs (AMD EPYC).", "r²SCAN single point with exchange couplings, stopped by an error (18 atoms, 192 k-points, spin-polarised): 3.8 min on 16 vCPUs (AMD EPYC).", "Together these used 64 vCPU-minutes."]}}